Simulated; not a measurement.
{"formula": "Cs2LiPO4", "space_group": "Cmc2_1", "property": "piezoelectric response", "method": {"name": "r²SCAN, from the Berry phases and stresses of strained cells, the Born charges and the vibrations at Γ, at 0 K", "program": "dft", "known_error": "In our tests of r²SCAN on three crystals like wurtzite, d₃₃ was 2 to 20% from the measured one, and a soft crystal's coefficients, or those whose electrons' and atoms' parts largely cancel, can be much further off."}, "notes": ["The coefficients are the independent ones of one domain, in Voigt's notation, with x along a and y in the plane of a and b. e is for a held strain, and d for a free crystal. Both change sign in the inverted crystal.", "The remaining notes are on the crystal's structure and ground state.", "The gap in r²SCAN is typically 20 to 30% too narrow, by our tests."], "caution": "Some of these results are doubtful; see the notes after them.", "values": {"largest_longitudinal_e_C_per_m2": 0.04, "largest_longitudinal_d_pC_per_N": 2.5, "largest_shear_d_pC_per_N": 7.4, "size_of_hydrostatic_d_pC_per_N": 1.5, "largest_longitudinal_g_mV_m_per_N": 35.9, "largest_thickness_coupling_k2_percent": 0.0, "largest_shear_thickness_coupling_k2_percent": 0.4, "largest_clamped_film_e31f_C_per_m2": 0.08, "largest_harvesting_figure_GPa": 0.08, "e_C_per_m2": {"e15": 0.01, "e24": 0.04, "e31": -0.07, "e32": -0.04, "e33": -0.04}, "d_pC_per_N": {"d15": 0.6, "d24": 7.4, "d31": -0.5, "d32": -0.6, "d33": -0.4}, "elastic_constants_GPa": {"C11": 94.2, "C12": 18.7, "C13": 14.9, "C22": 46.1, "C23": 17.2, "C33": 62.6, "C44": 5.4, "C55": 16.7, "C66": 14.9}}, "structure": {"cell": {"a": 5.831, "b": 12.094, "c": 8.043}, "sites": [["Cs", "4a", 0, 0.0746, 0], ["Cs", "4a", 0, 0.3962, 0.1411], ["Li", "4a", 0, 0.209, 0.4114], ["P", "4a", 0, 0.2957, 0.697], ["O", "4a", 0, 0.1705, 0.6522], ["O", "4a", 0, 0.358, 0.5282], ["O", "8b", 0.2177, 0.3253, 0.7976]], "relaxed_in": "r²SCAN", "starting_structure": "a calculated one from the Open Quantum Materials Database"}, "ground_state": {"method": "r²SCAN", "program": "dft", "energy_above_hull_meV_per_atom": 0, "magnetic_order": "none"}, "notes_on_the_results": {"notes": ["The longitudinal e is largest in size along c, at −0.04 C/m². Of that, +0.10 comes from the electrons with the atoms held, and −0.14 from the atoms' shifts, to which the vibration at 111 cm⁻¹ (68% O and 21% P, by kinetic energy) gives −0.09.", "A plate's most nearly longitudinal thickness vibration has a coupling k² of under 0.1%, however the plate is cut. A shear thickness vibration's k² is up to 0.4%, with the normal along b. Its motion is along (x, y, z) = (0.00, 0.00, 1.00), with an e of 0.04 C/m² in size and a stiffness at zero field of 5.4 GPa. The static permittivity along that normal is 8.2.", "In a film that its substrate holds in the plane, the transverse coefficient e₃₁,f, which is the charge on its faces for a stretch in the plane, is up to 0.08 C/m² in size, with the film's normal along (x, y, z) = (0.00, 0.94, 0.34). With that normal, e₃₁,f is −0.08 C/m² for a stretch along (x, y, z) = (0.00, −0.34, 0.94), against −0.03 for one across that. Of the −0.08, −0.11 comes from the electrons with the atoms held, and +0.03 from the atoms' shifts. The harvesting figure e₃₁,f²/ε is up to 0.08 GPa, with the normal along (x, y, z) = (0.00, 0.94, 0.35), where the film's relative permittivity is 8.1.", "In size, the largest longitudinal d is 2.5 pC/N, along (x, y, z) = (0.00, 0.83, 0.56). The largest voltage coefficient g of a plate with electrodes on its faces, which is d over the free crystal's permittivity, both along its normal, is 35.9 mV m/N, along (x, y, z) = (0.00, 0.82, 0.57). The largest shear coefficient of any cut is 7.4 pC/N in size, with the field along b, and the shear in a plane that contains the field. The hydrostatic coefficient, which is the polarisation that an equal pressure on all sides gives, is 1.5 pC/N in size. For a field along the polar axis, in whichever sense gives the larger result, the least of the three principal strain coefficients is 0.4 pC/N. That is no further from zero than its error of 0.8 pC/N, so its sign isn't settled.", "No total e here reaches 0.1 C/m², and two programs' values can differ by 0.02 C/m², so e and the figures that follow from it are rough."]}, "run_times": {"this_property": ["r²SCAN DFPT Γ-point phonons, permittivity and Born charges with their ground state (16 atoms, 45 k-points, further k-points of its own for the field's response): 37 s on 16 vCPUs (AMD EPYC).", "r²SCAN single point with Berry-phase polarisation, 7 runs (16 atoms, 75 k-points): 12 to 22 s each on 4 vCPUs (AMD EPYC), summing to 2.1 min.", "Together these used 18 vCPU-minutes."]}}